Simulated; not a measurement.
{"formula": "MgAsS2Br", "space_group": "C2/m", "property": "relaxed structure and formation energy", "method": {"name": "r²SCAN+rVV10", "program": "dft", "known_error": "On layered crystals in our tests, it missed measured formation enthalpies by 0.08 eV per atom and volumes by 1.9% on average. Its competing phases and elements may have used any of our builds. Put on one zero, their energies agreed within 0.13 meV per atom in nine of ten, but about one magnetic run in fifty ended in another state."}, "notes": ["A learned potential took the relaxation's first steps, and DFT finished it. No distortion of lower symmetry was looked for, except any that an order of spins or orbitals brings, so the crystal may be unstable against one.", "The hull is built from a list of measured and predicted phases of these elements, in the same method. Most of those were relaxed by a learned potential and then loosely by DFT, which in a few left the potential's cell as it was.", "A label such as Mg1 counts that element's sites, in the structure's order.", "Our list of phases has no other structure of this formula, so none was compared.", "The gap in r²SCAN+rVV10 is typically 20 to 30% too narrow, by our tests."], "values": {"formation_energy_eV_per_atom": -0.918, "energy_above_hull_meV_per_atom": 21, "cohesive_energy_eV_per_atom": 3.42, "band_gap_eV": 1.6, "gap_is_direct": true, "least_direct_gap_eV": 1.6, "density_g_per_cm3": 3.67, "volume_Å3_per_atom": 22.03, "magnetic_order": "none", "dimensions_of_bonding": 2, "is_polar": false, "nearest_neighbours_Å": {"As–S": 2.26, "Mg–S": 2.54, "Mg–Br": 2.59}, "neighbours": {"Mg1": "6 S (2 at 2.54 and 4 at 2.59 Å) [MgS₆ octahedron, angles 83 to 97°]", "Mg2": "4 Br at 2.59 Å and 2 S at 2.68 Å [MgBr₄S₂ octahedron]", "As": "3 S (1 at 2.26 and 2 at 2.43 Å) [AsS₃ trigonal pyramid]", "S1": "2 As at 2.43 Å and 2 Mg at 2.54 and 2.68 Å", "S2": "1 As at 2.26 Å and 2 Mg at 2.59 Å", "Br": "2 Mg at 2.59 Å (90° apart)"}, "shortest_distances_of_other_pairs_Å": {"Mg–Mg": 3.67}, "lowest_mixture_of_other_formulas": [{"formula": "As2S3", "space_group": "P2_1/c", "share_of_atoms": 0.5, "formation_energy_eV_per_atom": -0.172, "structure_is_from": "the Materials Project"}, {"formula": "MgBr2", "space_group": "P-3m1", "share_of_atoms": 0.3, "formation_energy_eV_per_atom": -1.71, "structure_is_from": "the Materials Project"}, {"formula": "MgS", "space_group": "Fm-3m", "share_of_atoms": 0.2, "formation_energy_eV_per_atom": -1.699, "structure_is_from": "the Materials Project"}], "energy_above_that_mixture_meV_per_atom": 21}, "structure": {"cell": {"a": 12.539, "b": 3.672, "c": 9.572, "beta": 90.91}, "sites": [["Mg", "2a", 0, 0, 0], ["Mg", "2c", 0, 0, 0.5], ["As", "4i", 0.3003, 0, 0.1735], ["S", "4i", 0.0828, 0, 0.7594], ["S", "4i", 0.3591, 0, 0.951], ["Br", "4i", 0.3693, 0, 0.5828]], "relaxed_in": "r²SCAN+rVV10", "before_relaxation": {"source": "a calculated one from the Open Quantum Materials Database", "space_group": "C2/m", "cell": {"a": 12.739, "b": 3.703, "c": 9.798, "beta": 91.78}, "sites": [["Mg", "2a", 0, 0, 0], ["Mg", "2c", 0, 0, 0.5], ["As", "4i", 0.3022, 0, 0.1679], ["S", "4i", 0.0811, 0, 0.7642], ["S", "4i", 0.3592, 0, 0.9497], ["Br", "4i", 0.3716, 0, 0.5782]]}}, "notes_on_the_results": {"notes": ["Through its 6 S, Mg1 shares edges with 2 Mg and 4 As, and corners with 2 Mg (Mg–S–Mg 133°). Through its 2 S and 4 Br, Mg2 shares edges with 2 Mg, and corners with 2 Mg (Mg–S–Mg 133°) and 4 As. Through its 3 S, As shares edges with 2 Mg, and corners with 2 Mg and 2 As (As–S–As 98°).", "The strongest bonds, judged by their lengths, form layers, and the shortest contact between those is As–S at 2.95 Å.", "The formation energy is relative to hcp Mg, grey As, orthorhombic S₈ and solid Br₂.", "No moments survive from a start with parallel spins.", "The band gap is direct, at a point near k = (0.58, 0, 0.06). Here k is in the reciprocal axes of the conventional cell."]}, "run_times": {"relaxation_and_ground_state": ["The learned potential PET-MAD, first guess at the structure, which DFT may not use (10 atoms): 18 s on 4 vCPUs (Intel Xeon).", "r²SCAN+rVV10 single point (10 atoms, 40 k-points, spin-polarised): 20 s on 4 vCPUs (Intel Xeon).", "r²SCAN+rVV10 relaxation, 2 runs (10 atoms): 5 s (160 k-points, 2 steps) and 11 s (40 k-points, 10 steps) on 16 vCPUs.", "r²SCAN+rVV10 single point with band energies (10 atoms, 40 k-points, bands at 105 k-points): 5 s on 16 vCPUs (Intel Xeon).", "r²SCAN+rVV10 single point with band energies, 3 runs (10 atoms, 40 k-points): from 11 s (bands at 15 k-points) to 12 s (bands at 26 k-points) on 4 vCPUs (Intel Xeon), summing to 35 s.", "Together these used 10 vCPU-minutes."]}}